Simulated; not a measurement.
{"material": "Fm-3m Pd(100) on I4/m Zr₅Te₄(110)", "family": "joints between two conductors", "design": {"substrate": "Zr5Te4", "film": "Pd", "fit": 1}, "method": "One abrupt interface between two stoichiometric slabs in vacuum, at 0 K, with the film strained to the substrate. Indices are on the axes of each space group's standard setting. Each crystal was relaxed beforehand in r²SCAN+rVV10 in VASP. The learned potential PET-MAD ranked its faces and endings, and with D3 chose the arrangement, and but for magnetic metals and some other magnets set the film's thinning and inner displacements and each slab's far face, which DFT holds as they are. r²SCAN+rVV10 in our DFT code (PAW, 480 eV, dipole correction) relaxed up to 6 Å on each side of the interface, and the same atoms of each slab alone, for up to three pairs of endings. The values are those of the pair with the highest work of separation less the cost of its two cuts, which is the potential's less what the bare slabs gain in DFT.", "check_against_measurements": {"summary": "The works were compared with published values for 30 pairs. The 6 pairs of solid elements, whose values rest on estimated surface energies, were 0.27 J/m² off (root mean square), but the 24 of a metal on a carbide, nitride or boride, mostly measured as liquid drops and then raised by 28% (the median by which the solid metals' calculated surface energies exceed their liquids' measured surface tensions), were 1.3 J/m² too high on average, and their differences hardly beat predicting none (1.15 against 1.26 J/m²). The work functions of 41 faces, nearly all of elements, were 0.31 eV off, and 0.11 eV too low on average. Works between other compounds, and the distance, are unchecked. About a fifth of the library was added after this comparison: most of its magnets, ordered alloys and semimetals, every crystal of over 24 atoms, and those with Pr, Nd or a noble gas.", "properties": {"work of separation": {"bar": "missed, with an error in a change of 1.18 J/m², against a bar of 0.45 and 1.44 for predicting no change", "least_change_taken_as_resolved": "1.45 J/m²"}, "contact potential": {"bar": "missed, with an error in a change of 0.41 eV, against a bar of 0.30 and 0.82 for predicting no change", "least_change_taken_as_resolved": "0.45 eV"}}}, "warnings": ["Nothing tests how far the two crystals would react in time, or whether this interface could be grown. Other faces, endings or oxygen contents can give very different values."], "substrate": {"formula": "Zr5Te4", "space_group": "I4/m", "lattice_lengths_A": [10.804, 10.804, 3.87], "face": "(110)", "cells_in_the_ending": 1, "outer_planes_before_relaxing": "ZrTe, Te at 0.8 Å, Zr at 2.1 Å, Zr at 2.5 Å", "on_the_relaxed_bare_face": "each element's outermost atom lies at a depth of 0.0 Å for Te and 0.4 Å for Zr", "bare_work_function_eV": 3.61}, "film": {"formula": "Pd", "space_group": "Fm-3m", "lattice_lengths_A": [3.897, 3.897, 3.897], "face": "(100)", "cells_in_the_ending": 1, "outer_planes_before_relaxing": "Pd, Pd at 1.9 Å", "note": "The lattice lengths are the unstrained crystal's, and the bare levels the strained film's.", "bare_work_function_eV": 5.21}, "fit": "8 cells of Pd(100) on 2 of Zr₅Te₄(110), with [001] along [001], in 59.1 Å² and 84 atoms; the film is strained by −0.7% and −2.0% in the plane and +2.1% along its normal", "values": {"work_of_separation_J_per_m2": 2.58, "shortest_distance_across_A": 2.47, "contact_potential_eV": 1.6}, "standard_errors": {}, "definitions": {"work_of_separation_J_per_m2": "The energy to part the interface into two relaxed slabs, with the film still strained.", "shortest_distance_across_A": "The shortest distance between an atom of the substrate and one of the film.", "contact_potential_eV": "The film's work function less the substrate's, on the bare faces that join."}, "search": ["the learned potential PET-MAD, with D3's dispersion, relaxed 32 placings, and has a work of separation of 2.73 J/m² for this one", "Zr₅Te₄ ends, before relaxing and in one cell of its face, in ZrTe, Te at 0.8 Å, Zr at 2.1 Å, Zr at 2.5 Å"], "other_endings": [], "bonding": "shortest distance across 2.47 Å (Pd–Zr, the film's atom first); contacts within 1.17 times their covalent radii and 0.7 Å of both atoms' shortest: Pd–Zr 11.8 per nm² at 2.47–3.04 Å, Pd–Te 11.8 per nm² at 2.53–3.18 Å", "structure": {"cell_A": [[3.87, 0.0, 0.0], [0.0, 15.279, 0.0], [0.0, 0.0, 38.4]], "symbols": "Te Zr Te Zr Zr Zr Te Zr Te Te Zr Te Zr Zr Zr Te Zr Te Te Zr Te Zr Zr Zr Te Zr Te Te Zr Te Zr Zr Zr Te Zr Te Pd Pd Pd Pd Pd Pd Pd Pd Pd Pd Pd Pd Pd Pd Pd Pd Pd Pd Pd Pd Pd Pd Pd Pd Pd Pd Pd Pd Pd Pd Pd Pd Pd Pd Pd Pd Pd Pd Pd Pd Pd Pd Pd Pd Pd Pd Pd Pd", "substrate_atoms": 36, "positions_from_the_learned_potential_A": [[3.87, 1.68, 6.83], [3.87, 7.19, 7.19], [1.93, 5.06, 7.61], [1.94, 2.44, 8.92], [3.87, 15.27, 9.44], [0.0, 5.18, 9.84], [3.87, 2.54, 11.14], [1.93, 0.45, 11.85], [1.93, 5.88, 11.93], [1.93, 1.76, 14.48], [1.93, 7.19, 14.56], [0.0, 5.1, 15.2], [0.0, 2.47, 16.52], [1.93, 0.04, 17.0], [1.94, 5.19, 17.38], [1.94, 2.62, 18.69], [3.87, 0.67, 19.69], [0.0, 5.66, 19.51], [1.93, 9.32, 6.83], [1.93, 14.83, 7.19], [3.87, 12.7, 7.61], [0.0, 10.07, 8.92], [1.93, 7.63, 9.44], [1.94, 12.82, 9.84], [1.93, 10.18, 11.14], [3.87, 8.09, 11.85], [0.0, 13.52, 11.93], [3.87, 9.4, 14.48], [3.87, 14.83, 14.56], [1.93, 12.73, 15.28], [1.93, 10.07, 16.67], [0.0, 7.63, 17.05], [3.87, 12.81, 17.46], [3.87, 10.17, 18.93], [1.94, 7.9, 19.62], [1.93, 13.64, 19.44], [3.87, 5.17, 31.57], [1.93, 5.17, 29.6], [0.0, 5.18, 27.63], [1.94, 5.16, 25.59], [0.0, 5.16, 23.52], [1.94, 5.21, 21.47], [3.87, 8.99, 31.57], [1.93, 8.99, 29.6], [0.0, 9.0, 27.63], [1.94, 8.96, 25.66], [0.0, 9.0, 23.72], [1.94, 9.12, 21.8], [1.93, 7.08, 31.57], [3.87, 7.08, 29.6], [1.94, 7.09, 27.63], [0.0, 7.04, 25.64], [1.94, 7.05, 23.64], [0.0, 7.24, 21.63], [3.87, 12.81, 31.57], [1.93, 12.81, 29.6], [0.0, 12.82, 27.63], [1.94, 12.83, 25.7], [0.0, 12.75, 23.77], [1.94, 12.75, 21.8], [1.93, 10.9, 31.57], [3.87, 10.9, 29.6], [1.94, 10.91, 27.63], [0.0, 10.88, 25.71], [1.94, 10.92, 23.75], [0.0, 10.9, 21.56], [3.87, 1.35, 31.57], [1.93, 1.35, 29.6], [0.0, 1.36, 27.63], [1.94, 1.41, 25.64], [0.0, 1.42, 23.64], [1.94, 1.29, 21.58], [1.93, 14.72, 31.57], [3.87, 14.72, 29.6], [1.94, 14.73, 27.63], [0.0, 14.77, 25.66], [1.94, 14.75, 23.75], [0.01, 14.64, 21.85], [1.93, 3.26, 31.57], [3.87, 3.26, 29.6], [1.94, 3.27, 27.63], [0.0, 3.3, 25.6], [1.94, 3.29, 23.53], [0.0, 3.19, 21.44]], "relaxed_positions_A": [[3.87, 1.68, 6.83], [3.87, 7.19, 7.19], [1.93, 5.06, 7.61], [1.94, 2.44, 8.92], [3.87, 15.27, 9.44], [0.0, 5.18, 9.84], [3.87, 2.54, 11.14], [1.93, 0.45, 11.85], [1.93, 5.88, 11.93], [1.93, 1.76, 14.48], [1.93, 7.19, 14.56], [0.0, 5.1, 15.2], [0.0, 2.49, 16.56], [1.93, 0.04, 17.01], [1.94, 5.15, 17.37], [1.93, 2.6, 18.74], [3.87, 0.68, 19.73], [0.0, 5.67, 19.51], [1.93, 9.32, 6.83], [1.93, 14.83, 7.19], [3.87, 12.7, 7.61], [0.0, 10.07, 8.92], [1.93, 7.63, 9.44], [1.94, 12.82, 9.84], [1.93, 10.18, 11.14], [3.87, 8.09, 11.85], [0.0, 13.52, 11.93], [3.87, 9.4, 14.48], [3.87, 14.83, 14.56], [1.93, 12.72, 15.26], [1.93, 10.1, 16.67], [0.0, 7.63, 17.05], [3.87, 12.77, 17.44], [3.87, 10.16, 18.93], [1.94, 7.93, 19.65], [1.93, 13.62, 19.45], [3.87, 5.18, 31.62], [1.93, 5.18, 29.65], [0.0, 5.18, 27.67], [1.94, 5.17, 25.63], [0.0, 5.17, 23.54], [1.94, 5.22, 21.46], [3.87, 9.0, 31.62], [1.93, 9.0, 29.65], [0.0, 9.0, 27.67], [1.94, 8.96, 25.69], [0.0, 9.01, 23.74], [1.94, 9.12, 21.81], [1.93, 7.09, 31.62], [3.87, 7.09, 29.65], [1.94, 7.09, 27.67], [0.0, 7.05, 25.67], [1.94, 7.06, 23.66], [0.0, 7.25, 21.64], [3.87, 12.82, 31.62], [1.93, 12.82, 29.65], [0.0, 12.82, 27.67], [1.94, 12.84, 25.74], [0.0, 12.76, 23.81], [1.94, 12.77, 21.84], [1.93, 10.91, 31.62], [3.87, 10.91, 29.65], [1.94, 10.91, 27.67], [0.0, 10.88, 25.75], [1.94, 10.93, 23.78], [0.0, 10.92, 21.59], [3.87, 1.36, 31.62], [1.93, 1.36, 29.65], [0.0, 1.36, 27.67], [1.94, 1.42, 25.68], [0.0, 1.43, 23.67], [1.94, 1.29, 21.63], [1.93, 14.73, 31.62], [3.87, 14.73, 29.65], [1.94, 14.73, 27.67], [0.0, 14.78, 25.7], [1.94, 14.76, 23.78], [0.0, 14.64, 21.86], [1.93, 3.27, 31.62], [3.87, 3.27, 29.65], [1.94, 3.27, 27.67], [0.0, 3.31, 25.64], [1.94, 3.3, 23.56], [0.0, 3.17, 21.47]], "largest_force_eV_per_A": 0.013}, "run_times": ["structure search with the learned potential PET-MAD and D3 (84 atoms): 101 s on 16 vCPUs (AMD EPYC).", "r²SCAN+rVV10 relaxation of a slab in our DFT code, 3 runs (36 to 84 atoms): 39 to 242 s each on 16 vCPUs (AMD EPYC, Intel Xeon).", "r²SCAN+rVV10 single point of a slab in our DFT code, 3 runs (36 to 84 atoms): 25 to 196 s each on 16 vCPUs (AMD EPYC, Intel Xeon)."]}